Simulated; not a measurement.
{"material": "amorphous Ge₁₄Te₄₆Se₄₀", "nominal_atomic_percent": {"Ge": 14.0, "Se": 40.0, "Te": 46.0}, "how_its_cells_were_made": "A learned potential (a NEP) cooled 6 melts of about 100 atoms (starting temperature 1200 K) at 0.7 K/ps, under 0.3 GPa, and another, PET-MAD, annealed them. VASP, in r²SCAN+rVV10 without spin, then relaxed each glass's atoms and volume at 0 K. The melts were cooled under a load, which was chosen to bring six trial glasses near their measured densities. So fast a quench leaves more disorder than a real glass has, and the composition may really crystallise or unmix.", "cell": "Number 5 of 6. One cell's values scatter about the glass's.", "atoms_in_the_cell": {"Ge": 14, "Se": 40, "Te": 46}, "structure": {"method": "A learned potential's quench, last relaxed in r²SCAN+rVV10 by our DFT code.", "cubic_cell_side_angstrom": 14.888, "positions_angstrom": {"Ge": [[0.17, 12.29, 4.36], [0.78, 1.45, 14.11], [11.47, 3.6, 9.83], [9.19, 12.8, 10.4], [12.18, 11.73, 11.63], [10.87, 10.76, 1.64], [11.81, 8.35, 4.0], [12.05, 14.45, 5.32], [13.22, 2.67, 6.63], [0.36, 13.77, 11.73], [12.65, 3.05, 12.67], [9.29, 12.98, 3.14], [1.47, 14.18, 2.19], [10.55, 7.57, 0.24]], "Se": [[0.86, 10.07, 4.72], [7.04, 11.15, 6.53], [0.65, 2.21, 6.95], [13.57, 10.67, 13.22], [5.38, 3.81, 9.39], [2.0, 7.8, 12.89], [10.67, 11.98, 8.71], [1.11, 1.6, 1.58], [10.05, 9.81, 14.51], [13.52, 13.13, 10.21], [12.1, 0.74, 7.41], [14.18, 14.52, 13.74], [7.1, 13.59, 2.49], [8.22, 1.09, 14.13], [2.17, 12.25, 12.16], [12.77, 4.54, 8.09], [14.81, 3.58, 13.52], [8.78, 0.09, 9.52], [3.28, 13.27, 0.94], [2.0, 6.48, 14.81], [2.75, 1.22, 12.77], [9.25, 3.49, 9.14], [6.23, 9.76, 3.12], [1.86, 13.99, 4.54], [13.42, 6.83, 4.92], [14.42, 12.81, 2.1], [10.92, 13.12, 1.39], [6.27, 6.73, 1.49], [5.93, 0.39, 14.0], [7.76, 1.96, 6.57], [9.32, 10.62, 3.42], [11.31, 10.12, 10.08], [13.17, 12.42, 5.8], [9.68, 14.14, 5.16], [9.09, 6.23, 13.82], [12.9, 9.82, 2.45], [12.41, 1.62, 10.77], [11.81, 5.05, 11.7], [10.33, 12.95, 12.49], [10.81, 9.4, 5.91]], "Te": [[4.02, 0.53, 7.88], [8.13, 2.68, 2.2], [2.02, 11.48, 14.54], [14.76, 10.52, 8.94], [7.71, 7.51, 5.53], [3.12, 7.47, 9.14], [7.7, 9.35, 8.18], [4.21, 11.64, 9.52], [9.95, 7.0, 2.71], [1.78, 12.36, 8.23], [5.04, 14.26, 10.21], [11.43, 7.51, 7.49], [6.15, 12.92, 13.04], [1.52, 4.56, 6.5], [13.08, 0.87, 3.34], [0.65, 6.28, 9.38], [13.26, 8.34, 12.17], [9.61, 5.59, 6.29], [4.66, 5.82, 11.1], [1.35, 8.01, 1.96], [6.52, 11.51, 1.02], [4.61, 8.45, 12.68], [7.37, 6.23, 10.51], [4.46, 11.17, 6.58], [6.15, 4.91, 14.68], [0.73, 8.35, 7.37], [7.52, 3.71, 4.71], [11.23, 1.81, 14.47], [1.33, 1.05, 10.67], [14.31, 6.01, 2.66], [7.26, 10.98, 10.54], [5.1, 1.52, 2.32], [3.76, 10.14, 3.86], [8.74, 1.84, 11.47], [5.02, 8.87, 0.55], [2.29, 4.28, 3.79], [3.97, 3.46, 0.65], [5.17, 6.85, 6.57], [13.04, 6.99, 14.56], [3.46, 7.18, 4.32], [4.06, 2.37, 4.8], [6.07, 0.08, 6.08], [12.29, 3.34, 4.27], [5.87, 2.3, 11.41], [8.13, 8.16, 12.3], [10.68, 3.96, 1.26]]}}, "density": {"method": "The volume that VASP's r²SCAN+rVV10 gave after the learned potential's quench.", "known_error": "It was about 4% under the measured density in 32 chalcogenide glasses and films.", "g_per_cm3": 5.05}, "thermal_conductivity": {"method": "Calculated by the harmonic theory of Allen and Feldman, in r²SCAN+rVV10 without spin, by our plane-wave PAW DFT code. That relaxed the cell's atoms again at its volume, to 0.003 eV/Å, and found its force constants by perturbation theory, at 300 eV and Γ. They were interpolated to 4×4×4 wavevectors, with the long-ranged forces of the Born charges. A mode's diffusivity sums its couplings to the others by the heat flux, and we gave that sum's delta function a Gaussian's standard deviation of 0.31 meV, which is four spacings of the lower half of the modes. The modes have Bose–Einstein statistics, and the structure is frozen at every temperature. Anharmonicity, the long free paths of sound waves, any electrons' heat and a film's interfaces are left out.", "known_error": "It usually reads low, and it failed its check on changes. For about 35 chalcogenide glasses and films at room temperature, it gave a median of about 0.75 of the measured value, and 0.6 to 1.15 for eight in ten. Most bulk selenides read about 0.7, as did Ge₂Sb₂Te₅, the best-measured film, while one laboratory's films and two Te-rich glasses mostly read high. It followed the changes among bulk Ge–Ga–Se glasses, but among like tellurides it did worse than assuming none. Other temperatures are unchecked, and many such glasses soften or crystallise below 600 K.", "at_300_k_w_per_m_k": 0.134, "along_x_y_and_z_at_300_k_w_per_m_k": [0.142, 0.125, 0.133], "by_temperature_w_per_m_k": {"100 K": 0.125, "150 K": 0.13, "200 K": 0.132, "250 K": 0.133, "300 K": 0.134, "400 K": 0.134, "500 K": 0.134, "600 K": 0.135}}, "dielectric_response": {"method": "Perturbation theory in r²SCAN+rVV10 by our DFT code, on one shifted k-point, with the ions' part from the harmonic modes at Γ. One soft mode can dominate that part in a cell.", "known_error": "These weren't checked against measurements, and defect levels in a quenched cell's gap can inflate them. In 99 chalcogenide cells the electronic constant was a median 6% above that of a method in VASP, and the static one 9%. In this cell, the program warned that the k-points may be too few for this response.", "electronic_dielectric_constant": 12.5, "static_dielectric_constant": 35.6, "mean_born_charges_e": {"Ge": 2.56, "Se": -1.29, "Te": 0.34}}, "run_times": ["r²SCAN+rVV10 relaxation, perturbation theory with a field and Allen–Feldman sums in our DFT code (100 atoms): 3,410 s on 16 vCPUs (AMD EPYC)."]}